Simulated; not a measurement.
{"material": "amorphous Al₇₇Hf₁₅Zr₈ oxide", "family": "amorphous high-κ oxides", "design": {"base": "Al", "second": "Zr", "second_percent": 8, "third": "Hf", "third_percent": 15, "fourth": null, "fourth_percent": 0, "nitrogen": 0}, "nominal_atomic_percent": {"Al": 29.45, "Hf": 5.74, "O": 61.76, "Zr": 3.06}, "method": "One cell of this glass, which learned potentials quenched from the melt and DFT then relaxed. One cell's values scatter about the glass's. Springs kept the hot anions from pairing. So fast a quench leaves more disorder than a real glass has, and the composition may really crystallise or unmix. VASP then calculated the cells in r²SCAN+rVV10 at one k-point, without spin. A cell counts as relaxed if no force is over 0.15 eV/Å. A learned potential proposes how the ions follow a strain or a field, and directions in which it slides are pinned. That can leave one cell's modulus a fifth too high. The moduli are Voigt's averages, an upper bound. Neighbours are counted within 1.32 times the cation's usual distance to its three nearest anions, and their means are over the cations. The mean bond length averages each kind of bond's median. The formation energy is from the elements' crystals and molecules, whose runs had their own cutoff and k-meshes, with no correction. The electrons' responses are plain r²SCAN's. The spectrum is of independent electrons on a finer mesh, with the empty bands raised by HSE06's shift. Tauc's line is fitted where α is 30,000 to 200,000 per cm, and no gap is given where it ends well below the cells' lowest transitions. The index is at 633 nm, from ε∞ in a finite field, with that spectrum's dispersion.", "check_against_measurements": {"summary": "Against measurements on dense films and bulk glasses of oxides and oxynitrides, this method's mean error, and its root-mean-square error in a change, were: density 1% low and 5% (45 cases); Young's modulus 18% low and 21% (29 cases); index 1% high and 3% (34 cases); dielectric constant κ 3% low and 37% (76 cases); Tauc gap 13% low and 23% (31 cases, and 1 with no value). Over amorphous materials of all sorts, they were 1% high and 2% for 50 bond lengths, and 1% high and 13% for 53 coordination numbers. No formation energy or thermal conductivity was compared.", "properties": {"density": {"bar": "met", "least_change_taken_as_resolved": "12%"}, "Young's modulus": {"bar": "missed, with an error in a change of 21% (23% among films), against a bar of 11% and 64% for predicting no change", "least_change_taken_as_resolved": "26%"}, "refractive index": {"bar": "missed, with an error in a change of 4.1% among films, against a bar of 3.5% and 19% for predicting no change", "least_change_taken_as_resolved": "7%"}, "dielectric constant κ": {"bar": "missed, with an error in a change of 37% (45% among films), against a bar of 15% and 90% for predicting no change", "least_change_taken_as_resolved": "57%"}, "Tauc gap": {"bar": "missed, with an error in a change of 23%, against a bar of 9% and 39% for predicting no change", "least_change_taken_as_resolved": "26%"}, "mean bond length": {"bar": "missed, with an error in a change of 2.7% among films, against a bar of 2% and 22% for predicting no change", "least_change_taken_as_resolved": "4%"}, "mean coordination number": {"bar": "missed, with an error in a change of 13% (15% among films), against a bar of 10% and 69% for predicting no change", "least_change_taken_as_resolved": "17%"}}}, "atoms_in_the_cell": {"Al": 30, "Hf": 6, "O": 63, "Zr": 3}, "density_g_per_cm3": 4.601, "youngs_modulus_gpa": 164.723, "mean_coordination": 5.154, "mean_bond_length_angstrom": 1.905, "formation_energy_ev_per_atom": -3.351, "static_dielectric_constant": 10.912, "refractive_index": 1.798, "tauc_gap_ev": 5.8, "bulk_modulus_gpa": 134.386, "shear_modulus_gpa": 63.565, "electronic_dielectric_constant": 3.169, "hse06_gap_between_levels_at_gamma_ev": 5.205, "failures": [], "structure_from_the_learned_potential": {"cubic_cell_side_angstrom": 10.463, "positions_angstrom": {"Al": [[6.142, 9.602, 3.263], [0.114, 5.481, 5.884], [6.439, 10.092, 8.926], [3.31, 4.975, 5.581], [0.743, 8.151, 9.223], [6.545, 6.47, 1.716], [2.445, 5.195, 8.883], [2.095, 6.836, 1.551], [9.751, 4.8, 8.75], [4.989, 9.76, 6.3], [2.091, 10.074, 0.873], [1.265, 10.008, 4.001], [2.947, 9.96, 8.344], [9.548, 6.667, 1.218], [8.931, 7.571, 7.278], [8.613, 8.611, 9.992], [1.118, 2.001, 9.169], [8.812, 8.664, 4.586], [0.168, 1.499, 1.794], [7.41, 2.861, 9.204], [7.528, 1.023, 0.876], [4.939, 4.354, 7.986], [6.131, 1.664, 6.677], [9.342, 2.577, 7.276], [0.476, 0.459, 6.329], [0.937, 4.579, 0.617], [8.56, 3.684, 1.685], [3.321, 1.794, 4.925], [4.584, 1.158, 2.128], [8.662, 5.806, 3.731]], "Hf": [[4.37, 1.81, 9.649], [8.568, 1.381, 4.075], [2.086, 7.718, 6.341], [4.148, 4.626, 1.116], [3.861, 8.025, 3.41], [1.121, 3.92, 3.443]], "O": [[10.308, 7.188, 6.211], [1.139, 0.029, 2.356], [9.638, 8.618, 8.489], [2.654, 1.298, 8.625], [2.548, 3.451, 4.861], [4.624, 10.234, 9.046], [9.162, 3.191, 9.043], [5.436, 6.212, 0.321], [4.412, 2.266, 3.554], [9.961, 4.851, 4.364], [7.843, 7.872, 5.919], [0.628, 5.964, 2.056], [8.574, 6.104, 8.219], [2.017, 9.251, 9.711], [2.151, 8.551, 4.456], [1.734, 5.783, 5.371], [6.5, 4.363, 9.018], [10.176, 9.805, 4.885], [5.941, 7.849, 2.674], [3.296, 4.935, 7.352], [4.478, 0.924, 5.909], [6.288, 0.53, 2.036], [5.46, 8.707, 4.959], [0.193, 1.451, 7.807], [7.584, 2.385, 7.446], [1.224, 3.869, 9.342], [7.976, 3.182, 3.262], [3.491, 0.683, 0.821], [9.067, 7.459, 3.337], [10.29, 3.425, 1.488], [1.371, 9.502, 7.148], [10.153, 4.284, 7.051], [7.643, 2.8, 0.566], [2.354, 5.845, 0.118], [10.262, 8.099, 0.349], [7.863, 7.252, 0.528], [7.867, 10.133, 10.25], [8.306, 5.44, 2.011], [3.941, 6.738, 5.191], [4.815, 2.717, 1.033], [4.353, 10.028, 3.156], [5.059, 4.47, 5.505], [7.051, 8.346, 8.763], [6.797, 1.958, 5.014], [0.867, 1.172, 0.216], [1.547, 6.791, 8.282], [9.568, 1.644, 5.754], [7.713, 9.935, 4.018], [2.606, 8.477, 1.729], [0.273, 2.178, 3.509], [5.603, 6.158, 7.525], [5.756, 4.924, 2.431], [10.004, 5.504, 10.334], [3.724, 8.801, 7.095], [6.392, 1.378, 9.621], [3.426, 6.201, 2.531], [1.872, 0.778, 5.132], [3.909, 4.143, 9.556], [7.211, 5.491, 4.634], [2.274, 3.854, 1.764], [5.003, 2.614, 7.732], [6.427, 10.395, 7.147], [8.952, 0.996, 2.014]], "Zr": [[6.039, 3.6, 3.982], [5.979, 6.714, 5.653], [6.728, 6.394, 9.22]]}}, "structure_relaxed_by_dft": {"cubic_cell_side_angstrom": 10.45, "positions_angstrom": {"Al": [[6.131, 9.595, 3.257], [0.11, 5.479, 5.877], [6.438, 10.074, 8.911], [3.308, 4.964, 5.568], [0.747, 8.143, 9.213], [6.531, 6.459, 1.713], [2.443, 5.181, 8.874], [2.092, 6.821, 1.554], [9.728, 4.813, 8.74], [4.983, 9.749, 6.291], [2.079, 10.065, 0.871], [1.267, 9.993, 4.003], [2.945, 9.941, 8.334], [9.536, 6.667, 1.235], [8.905, 7.581, 7.274], [8.604, 8.594, 9.978], [1.127, 1.996, 9.166], [8.806, 8.656, 4.56], [0.17, 1.499, 1.798], [7.4, 2.864, 9.186], [7.508, 1.027, 0.868], [4.928, 4.346, 7.935], [6.132, 1.66, 6.665], [9.339, 2.576, 7.275], [0.48, 0.461, 6.332], [0.935, 4.565, 0.614], [8.547, 3.675, 1.685], [3.317, 1.792, 4.915], [4.574, 1.159, 2.127], [8.638, 5.798, 3.725]], "Hf": [[4.373, 1.806, 9.637], [8.568, 1.381, 4.067], [2.086, 7.7, 6.333], [4.141, 4.618, 1.114], [3.852, 8.018, 3.401], [1.112, 3.933, 3.431]], "O": [[10.296, 7.185, 6.215], [1.136, 0.027, 2.361], [9.636, 8.615, 8.481], [2.66, 1.291, 8.613], [2.547, 3.449, 4.848], [4.626, 10.205, 9.034], [9.151, 3.201, 9.036], [5.419, 6.205, 0.321], [4.406, 2.273, 3.548], [9.937, 4.85, 4.361], [7.839, 7.862, 5.893], [0.63, 5.94, 2.065], [8.555, 6.106, 8.206], [2.019, 9.237, 9.702], [2.146, 8.535, 4.459], [1.729, 5.777, 5.35], [6.492, 4.367, 8.972], [10.163, 9.793, 4.878], [5.932, 7.842, 2.665], [3.272, 4.925, 7.334], [4.478, 0.926, 5.895], [6.278, 0.538, 2.04], [5.45, 8.696, 4.95], [0.195, 1.446, 7.812], [7.585, 2.368, 7.439], [1.238, 3.844, 9.346], [7.965, 3.181, 3.258], [3.49, 0.672, 0.819], [9.055, 7.447, 3.303], [10.277, 3.421, 1.491], [1.376, 9.491, 7.145], [10.146, 4.283, 7.049], [7.625, 2.807, 0.559], [2.354, 5.829, 0.125], [10.25, 8.092, 0.358], [7.847, 7.241, 0.525], [7.847, 10.11, 10.249], [8.289, 5.43, 2.006], [3.944, 6.716, 5.175], [4.808, 2.71, 1.027], [4.341, 10.025, 3.156], [5.063, 4.449, 5.55], [7.075, 8.336, 8.716], [6.794, 1.953, 5.008], [0.877, 1.163, 0.224], [1.551, 6.78, 8.283], [9.56, 1.64, 5.756], [7.707, 9.923, 4.001], [2.597, 8.465, 1.73], [0.266, 2.18, 3.51], [5.549, 6.187, 7.528], [5.749, 4.908, 2.426], [9.998, 5.505, 10.326], [3.721, 8.783, 7.082], [6.39, 1.374, 9.611], [3.42, 6.185, 2.534], [1.872, 0.779, 5.132], [3.915, 4.143, 9.533], [7.188, 5.485, 4.621], [2.27, 3.837, 1.757], [5.004, 2.599, 7.724], [6.423, 10.38, 7.134], [8.935, 1.008, 2.004]], "Zr": [[6.04, 3.594, 3.991], [5.974, 6.716, 5.658], [6.694, 6.392, 9.204]]}}, "run_times": ["melt and quench on the learned potential PET-MAD-S 1.6 (with VASP's single points, to correct its pressure), 6 runs (102 atoms): 6,237 to 6,448 s each on 4 vCPUs (AMD EPYC).", "r²SCAN+rVV10 relaxation in VASP, 6 runs (102 atoms): 287 to 379 s each on 16 vCPUs (AMD EPYC).", "r²SCAN response to a field in VASP, 4 runs (102 atoms): 885 to 1,290 s each on 16 vCPUs (AMD EPYC).", "r²SCAN+rVV10 force constants in VASP, 4 runs (102 atoms): 597 to 970 s each on 16 vCPUs (AMD EPYC, Intel Xeon).", "r²SCAN+rVV10 elastic constants in VASP, 6 runs (102 atoms): 370 to 1,185 s each on 16 vCPUs (AMD EPYC).", "HSE06 levels in VASP, 4 runs (102 atoms): 112 to 199 s each on 16 vCPUs (AMD EPYC, Intel Xeon).", "r²SCAN optical spectrum in VASP, 4 runs (102 atoms): 385 to 806 s each on 16 vCPUs (AMD EPYC)."]}